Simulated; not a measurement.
{"formula": "Rb2LiAlBi2", "space_group": "Ibam", "property": "Seebeck coefficient against doping and temperature", "of": {"carriers": "electrons"}, "method": {"name": "Boltzmann equation at a constant relaxation time, on HSE06's bands with spin–orbit coupling, as our own script fitted them to its levels and r²SCAN's", "program": "The DFT code and BoltzTraP2 26.3.1", "known_error": "In our tests on 16 doped crystals with gaps under 1 eV in r²SCAN, it missed 66 measured coefficients by 20 μV/K in the median, and nine in ten by under 70. Our checks add no k-points between the lines that a note describes, so a value can occasionally be off by several times what they show, above all where many bands cross near an edge, as in a supercell."}, "notes": ["Each mass is that of one parabolic band with as many electrons and the same conductivity or Seebeck coefficient. Those are of the electrons alone, and count the undoped crystal's own among them.", "The values without an axis are for grains of all orientations side by side.", "While one sign of carrier conducts, the coefficient depends on how the relaxation time changes with energy, and not on its length. The second set of values has scattering in proportion to the density of states, which in doped crystals missed measurements by more, nearly always falling short, and sometimes had the wrong sign.", "Doping only moves the Fermi level in the static crystal's bands, which is crude at 10²¹ per cm³. Phonon drag and polarons are left out, and whether the crystal can be so doped or so heated isn't calculated.", "The remaining notes are on the crystal's structure and ground state.", "The ground state's two gaps alone don't show whether spin–orbit coupling has inverted the bands.", "Without spin–orbit coupling, the gap in r²SCAN+rVV10 of a compound of Pb, Bi or Po can be far wider than the real one, as it is in PbTe and Bi₂Te₃.", "With spin–orbit coupling a gap in r²SCAN+rVV10 is usually too narrow, unless the bands are inverted, so it needn't be nearer the real one than the gap without."], "caution": "Some of these results are doubtful; see the notes after them.", "values": {"net_doping_per_cm3": [1e+18, 1e+19, 1e+20, 1e+21], "seebeck_coefficient_microvolt_per_K": {"300 K": [-192, -68, -108, -75], "600 K": [-353, -212, -182, -114], "900 K": [-240, -363, -251, -136]}, "seebeck_coefficient_with_scattering_by_density_of_states_microvolt_per_K": {"300 K": [null, -29, 81, null], "600 K": [-261, -102, 13, 104], "900 K": [-318, -200, -47, 73]}, "seebeck_coefficient_by_axis_microvolt_per_K": {"a": {"300 K": [-192, null, -117, -71], "600 K": [-352, null, -186, -108], "900 K": [-164, -357, -250, -129]}, "b": {"300 K": [null, null, null, -56], "600 K": [-329, -174, null, -83], "900 K": [-414, -302, -176, -106]}, "c": {"300 K": [-193, -71, null, -81], "600 K": [-370, -237, -211, -123], "900 K": [-238, -394, -278, -146]}}, "conductivity_over_relaxation_time_1e18_per_ohm_m_s": {"300 K": [0.3, 2.5, 7.4, 35], "600 K": [0.17, 1.3, 6.1, 34], "900 K": [0.17, 0.69, 4.9, 32]}, "conductivity_over_relaxation_time_by_axis_1e18_per_ohm_m_s": {"a": {"300 K": [0.3, null, 7.2, 38], "600 K": [0.17, null, 6.1, 34], "900 K": [0.18, 0.69, 4.8, 32]}, "b": {"300 K": [null, null, null, 11], "600 K": [0.14, 1.0, null, 11], "900 K": [0.083, 0.43, 2.5, 10]}, "c": {"300 K": [0.34, 2.9, null, 57], "600 K": [0.21, 1.6, 8.6, 56], "900 K": [0.23, 0.95, 7.3, 54]}}, "undoped_seebeck_coefficient_microvolt_per_K": {"300 K": -509, "600 K": -207, "900 K": -70}, "undoped_seebeck_coefficient_with_scattering_by_density_of_states_microvolt_per_K": {"300 K": -921, "600 K": -476, "900 K": -322}, "undoped_seebeck_coefficient_by_axis_microvolt_per_K": {"a": {"300 K": null, "600 K": null, "900 K": null}, "b": {"300 K": null, "600 K": -545, "900 K": -414}, "c": {"300 K": -386, "600 K": -141, "900 K": null}}, "undoped_conductivity_over_relaxation_time_1e18_per_ohm_m_s": {"300 K": 2.7e-05, "600 K": 0.014, "900 K": 0.14}, "undoped_conductivity_over_relaxation_time_by_axis_1e18_per_ohm_m_s": {"a": {"300 K": 3e-05, "600 K": 0.016, "900 K": 0.17}, "b": {"300 K": null, "600 K": 0.0083, "900 K": 0.056}, "c": {"300 K": 3.4e-05, "600 K": 0.018, "900 K": 0.21}}, "undoped_carriers_of_each_sign_per_cm3": {"300 K": 70000000000000.0, "600 K": 5.5e+16, "900 K": 1.1e+18}, "fermi_level_above_the_conduction_band_bottom_eV": {"300 K": [0.02, 0.16, 0.29, 0.4], "600 K": [-0.06, 0.08, 0.22, 0.38], "900 K": [-0.19, -0.05, 0.14, 0.36]}, "conductivity_mass_in_electron_masses": {"300 K": [0.095, 0.11, 0.38, 0.8], "600 K": [0.16, 0.21, 0.46, 0.84], "900 K": [0.39, 0.42, 0.58, 0.88]}, "seebeck_mass_in_electron_masses": {"300 K": [0.09, 0.11, 0.85, 2.6], "600 K": [0.17, 0.25, 0.89, 2.1], "900 K": [0.55, 0.61, 1.1, 1.8]}, "highest_power_factor_over_relaxation_time_1e10_W_per_m_K2_s": {"300 K": 21, "600 K": 45, "900 K": 60}, "doping_at_that_power_factor_per_cm3": {"300 K": 7e+20, "600 K": 8e+20, "900 K": 8e+20}, "seebeck_coefficient_at_that_power_factor_microvolt_per_K": {"300 K": -91, "600 K": -129, "900 K": -151}, "with_a_coefficient_of_at_least_100_microvolt_per_K": {"highest_power_factor_over_relaxation_time_1e10_W_per_m_K2_s": {"300 K": 20}, "doping_at_that_power_factor_per_cm3": {"300 K": 5e+20}, "seebeck_coefficient_at_that_power_factor_microvolt_per_K": {"300 K": -100}}, "gap_of_these_bands_eV": 0.55}, "structure": {"cell": {"a": 6.965, "b": 16.6, "c": 6.958}, "sites": [["Rb", "8j", 0.2332, 0.17, 0], ["Li", "4a", 0, 0, 0.25], ["Al", "4b", 0.5, 0, 0.25], ["Bi", "8j", 0.2282, 0.4065, 0]], "relaxed_in": "r²SCAN+rVV10", "starting_structure": "a calculated one, made by putting other elements into a structure from the Materials Project or the Crystallography Open Database and relaxing it with the learned potential PET-OMat"}, "ground_state": {"method": "r²SCAN+rVV10", "program": "dft", "energy_above_hull_meV_per_atom": 0, "magnetic_order": "none"}, "notes_on_the_results": {"notes": ["The bands are r²SCAN's, corrected by a fit to HSE06's own levels at 38 k-points. Near the edges the fit misses a point that is left out of it by about 5 meV, on average.", "The bands have a gap of 0.55 eV, against a gap of 0.54 eV in r²SCAN with spin–orbit coupling. HSE06 was made self-consistent on a thin k-mesh, which can widen a narrow gap by about 0.05 eV.", "Within 0.3 eV of their bottom, the conduction bands have minima at Γ (one valley) and at a point near k = (0, 1, 0.3) (2 valleys, 0.29 eV higher). Here k is in the reciprocal axes of the conventional cell. Valleys with a barrier of under 15 meV between them count as one. Where two bands cross, the interpolation can make the crossing look like a valley.", "The sums count the calculated bands' states within 1.2 eV of the band edges, with BoltzTraP2's limit on the Fermi function's argument (fd._FD_XMAX) set to 60. For the second set, our script finds the mean squared velocity at each energy in bins of 0.005 meV, on up to eight randomly shifted k-meshes.", "BoltzTraP2 interpolated the bands from 249 k-points that symmetry leaves distinct, and misses further points near the edges by about 4 meV. The crystal's lattice planes lie up to 8.3 Å apart, so each k-point near a band edge was put on a line of 16 across the zone, at right angles to those planes. As a check, the sums were repeated with lines of half as many, and with a Fourier series that is smoother from one line to the next, each time with other random shifts. That changes the given tables of Seebeck coefficients and conductivities by 5% or less, with a coefficient's size taken as at least 86 μV/K and at most 500. Any that it changes by over 5%, or doesn't give, is null, as is an axis's coefficient wherever its conductivity is. So is any mass or power factor that rests on one, or itself changes by over 10%, or whose best doping isn't settled.", "The undoped crystal's own electrons and holes change the coefficient by 10 μV/K or more up to 10¹⁹ per cm³ at 900 K, and the second set's often at heavier doping and lower temperature too. Those values hang on the gap, and on giving electrons and holes the same relaxation time.", "The undoped values hang on the gap, and the coefficient above all on the assumption that electrons and holes have the same relaxation time. At 300 and 600 K they hold only for a perfect crystal, since a real one's defects can outnumber so few carriers.", "The highest power factor is sought among the dopings of 10¹⁷ to 10²¹ per cm³ that give the coefficient the carriers' own sign, and leave the Fermi level within 0.5 eV of the gap. At 300 K its coefficient is under 100 μV/K in size, so the carriers' own conduction of heat would leave a poor thermoelectric."]}, "run_times": {"this_property": ["r²SCAN single point, 2 runs (12 atoms): 8 s (32 k-points) and 10 s (120 k-points) on 4 vCPUs (Intel Xeon).", "r²SCAN single point with band energies (12 atoms, 32 k-points, bands at 60 k-points): 8 s on 16 vCPUs (Intel Xeon).", "r²SCAN single point with band energies, 2 runs (12 atoms, 32 k-points): 12 s (bands at 15 k-points) and 13 s (bands at 29 k-points) on 4 vCPUs (Intel Xeon).", "r²SCAN+SOC single point with band energies, 8 runs (12 atoms, 32 k-points): from 16 s (bands at 4 k-points) to 2.9 min (bands at 99 k-points) on 16 vCPUs, summing to 11 min.", "Gaussian-process model of a hybrid's correction to the bands, 3 runs: 1 to 2 s each on 4 vCPUs, summing to 4 s.", "HSE06+SOC single point with band energies, 2 runs (12 atoms, 9 k-points, light settings): 15 min (bands at 19 k-points) and 19 min (bands at 15 k-points) on 16 vCPUs (AMD EPYC).", "BoltzTraP2, band interpolation and Boltzmann transport, 3 runs (12 atoms, 5 bands): from 12 s to 18 s (both of those: 249 irreducible k-points) on 4 vCPUs (AMD EPYC), summing to 45 s.", "BoltzTraP2, band interpolation and search for valleys (12 atoms, 5 bands, 107 irreducible k-points): 8 s on 4 vCPUs (AMD EPYC).", "Together these used 12 vCPU-hours."]}}